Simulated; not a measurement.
{"title": "an adsorbed AlCl₂ taking Cl from the terrace, and leaving as AlCl₃, on NiAl(110) with 6 Cl on the cell's terrace", "sort": "a metal adatom's uptake of a ligand, and its desorption", "process": "chemical etching, by neutral molecules or atoms in a vacuum, with no ions, light or solvent", "equation": "*AlCl₂ + *Cl → AlCl₃(g)", "notation": "A star marks an atom or group that is bound to the metal, and (g) one molecule in the gas. The adatom is written with every ligand that touches it, whether or not that also touches the terrace.", "surface": "NiAl(110), with one Al adatom as *AlCl₂, and 6 further Cl on the terrace in each cell (6.5 per nm²). A learned potential relaxed 240 arrangements, and DFT 3 of the lowest that have just those ligands on the adatom, a further Cl near it and a whole terrace. The lowest that kept those ligands and the terrace in DFT is used, and another form may be lower.", "series": [{"series": "A metal's adatom takes a ligand from the terrace and desorbs (the element that it takes: Cl; the atoms of that element that it already has: 2; its other ligands, which are O atoms: 0; the atoms of that element on the cell's terrace: 6)", "what_changes": "the metal and its face", "here": "Al on NiAl(110)"}, {"series": "A metal's adatom takes a ligand from the terrace and desorbs (the metal and its face: Al on NiAl(110); the element that it takes: Cl; its other ligands, which are O atoms: 0; the atoms of that element on the cell's terrace: 6)", "what_changes": "the atoms of that element that it already has", "here": 2}, {"series": "A metal's adatom takes a ligand from the terrace and desorbs (the metal and its face: Al on NiAl(110); the element that it takes: Cl; the atoms of that element that it already has: 2; its other ligands, which are O atoms: 0)", "what_changes": "the atoms of that element on the cell's terrace", "here": 6}], "method": {"slab": "The slab was cut from the bulk crystal, with 4 atomic layers. The lowest 2 are held at the bulk's places. For this record DFT relaxed all but the 32 held atoms of the slab's 73 (Al₃₃Ni₃₂Cl₈), in a periodic cell of 11.43 by 9.90 Å at 125° (0.92 nm²) that is 22.5 Å high.", "dft": "Plane-wave PAW DFT, with a cutoff of 510 eV (around which the plane waves fade out), a 3×3 mesh of k-points centred on Γ, Gaussian smearing of 0.2 eV and a dipole correction. Each gas is one molecule in a box, at the same cutoff. Structures were converged on r²SCAN+rVV10's own forces, to 0.03 eV/Å unless a doubt says otherwise, by our optimiser, in which a learned potential only chooses the next point. Each energy is then a single point with a search for lower electronic states, magnetic ones included. The values in rev-vdW-DF2 and RPBE are such single points on r²SCAN+rVV10's structures, and not those methods' own minima or saddles. RPBE has no dispersion term, so can put a state that dispersion binds, as it does a large adsorbed molecule, far too high.", "search": "Paths were searched with the potential PET-MAD (PET-MAD-S 1.6, learned from r²SCAN without spin), with D3(BJ) added. From 8 choices of reacting atoms it relaxed 381 poses with the bonds half made, tried to climb from 9 of them to saddles, and drove the bonds from 40 other starts, and found 49 paths, repeats included. The choices were of these sorts: with Cl pulled along the terrace; with Cl pulled off the terrace. 8 of the lowest paths were then tried in DFT. The record gives the lowest, preferring those without side reactions. A lower path, or another reaction altogether, may exist. Beside those counts, a second search from 49 new starts, with another learned potential, offered DFT three further paths.", "zero_point_terms": "They are harmonic, from the vibrations of 9 atoms at and around the reacting bonds, with all the others held.", "warnings": "The optimiser's points go through the program's interface for dynamics, which can warn of a trajectory's energy whenever the search jumps to an unrelated structure. A real change of electronic state at a given structure shows against its single point, and is then listed as a doubt."}, "known_errors": ["This sort of step hasn't been checked against measurements. In a related check of 14 measured bonds of H, O, Cl and I atoms to metals, r²SCAN+rVV10 overbound by a mean 12% (28% in the four with a halogen), where RPBE erred by 5%.", "In 25 such steps whose site and path were searched again, from other seeds and harder, the barrier moved by a mean 0.09 eV (16%). It fell by 0.1 to 0.2 eV in four, and rose by 0.1 to 0.5 eV in six. ", "Energies are electronic ones, extrapolated to no smearing, with no zero-point, thermal or entropy terms and no spin–orbit coupling. They hold for this slab and coverage, and the slab's size wasn't varied for this case.", "The adatom stands for one that a step edge, an ion or earlier etching has supplied, and the cost of making it isn't included. Real metals often etch through a thicker reacted layer, or as dimers and trimers, which weren't calculated."], "doubts": ["Some of these results are doubtful; see the notes after them."], "reacting_bonds": {"mechanism_searched": "The adatom binds one more Cl, which may also stay bound to the terrace. The path ends at the adsorbed AlCl₃, if that has a minimum, and the desorption is then given only as an energy.", "bonds_to_form": ["Al65–Cl68"], "bonds_free_to_break_or_stay": ["Al59–Cl68", "Ni54–Cl68"]}, "outcome": "No barrier was found along this path. DFT followed it downhill to the reacted state. It starts 0.00 eV below the surface before the step. That took a rough scan of the bonds' lengths out of a shallow minimum, which rose by no more than 0.01 eV. The step's largest rise is from the path's end to the products apart. At the path's end the new ligand is on 1 terrace atom.", "values": [{"quantity": "barrier from the path's start to its end", "definition": "No saddle was found, in r²SCAN+rVV10. The other methods didn't test that.", "eV": {"r²SCAN+rVV10": 0.0}}, {"quantity": "largest rise", "definition": "Each method's own largest rise from one state to a later one, between the reactants and the products, among the states that it calculated. In r²SCAN+rVV10 it's from the path's end to the products apart.", "eV": {"r²SCAN+rVV10": 1.8, "rev-vdW-DF2": 1.55, "RPBE": 0.16}, "agreement": "The slab's 2 methods with dispersion span 0.25 eV, or 14% of r²SCAN+rVV10's value.", "zero_point_term_to_add_eV": {"r²SCAN+rVV10": -0.02}}, {"quantity": "reaction energy", "definition": "The energy of the products apart less that of the surface before the step. It's negative where the step releases energy. The surface after is the lowest of 6 relaxed forms.", "eV": {"r²SCAN+rVV10": 1.68, "rev-vdW-DF2": 1.41, "RPBE": 0.0}, "agreement": "The slab's 2 methods with dispersion agree on the sign, and span 0.27 eV, or 16% of r²SCAN+rVV10's value.", "zero_point_term_to_add_eV": {"r²SCAN+rVV10": -0.01}}, {"quantity": "reaction energy before anything leaves", "definition": "The energy of the path's end less that of the surface before the step. The path's end may not be the adsorbed product's lowest form.", "eV": {"r²SCAN+rVV10": -0.12, "rev-vdW-DF2": -0.14, "RPBE": -0.16}, "agreement": "The slab's 2 methods with dispersion agree on the sign, and span 0.02 eV, or 17% of r²SCAN+rVV10's value. RPBE, without dispersion, has the same sign as r²SCAN+rVV10.", "zero_point_term_to_add_eV": {"r²SCAN+rVV10": 0.02}}, {"quantity": "desorption energy of what leaves", "definition": "The energy of the products apart less that of the path's end. It includes the surface's relaxation afterwards, and no barrier to it was searched for. The path's end may not be the adsorbed product's lowest form.", "eV": {"r²SCAN+rVV10": 1.8, "rev-vdW-DF2": 1.55, "RPBE": 0.16}, "agreement": "The slab's 2 methods with dispersion agree on the sign, and span 0.25 eV, or 14% of r²SCAN+rVV10's value. RPBE, without dispersion, has the same sign as r²SCAN+rVV10.", "zero_point_term_to_add_eV": {"r²SCAN+rVV10": -0.02}}, {"quantity": "reaction energy to the lowest adsorbed product found", "definition": "The energy of the lowest adsorbed product of a separate search, to which no path was calculated, less that of the surface before the step. In it the adatom is on 1 terrace atom, and has Cl at 2.12 Å (clear of the terrace), Cl at 2.27 Å (on 1 terrace atom) and Cl at 2.27 Å (on 1 terrace atom).", "eV": {"r²SCAN+rVV10": -0.6, "rev-vdW-DF2": -0.58, "RPBE": -0.6}, "agreement": "The slab's 2 methods with dispersion agree on the sign, and span 0.02 eV, or 3% of r²SCAN+rVV10's value. RPBE, without dispersion, has the same sign as r²SCAN+rVV10."}, {"quantity": "desorption energy from the lowest adsorbed product found", "definition": "The energy of the products apart less that of this adsorbed product. No barrier to it was searched for.", "eV": {"r²SCAN+rVV10": 2.28, "rev-vdW-DF2": 1.99, "RPBE": 0.6}, "agreement": "The slab's 2 methods with dispersion agree on the sign, and span 0.29 eV, or 13% of r²SCAN+rVV10's value. RPBE, without dispersion, has the same sign as r²SCAN+rVV10."}], "notes": ["In the surface after the step the other adsorbed Cl atoms are in the lowest arrangement that was relaxed for this record, so the energies to the gas include their rearranging."], "states": {"about": "All of these are r²SCAN+rVV10's, unless a key names another method. An atom's number is its place in the cell, and a bonded neighbour is any atom within about 1.3 times the sum of the covalent radii, which at a saddle can be a mere contact. Energies count from the surface before the step, with any arriving gas far away. Where a molecule has no bound empty level, its LUMO is a state of its box. A d band's centre is taken from 10 eV below the Fermi level to 5 eV above. The dipole is the whole cell's, and is positive where its positive end is on top.", "in_order": [{"state": "the surface before the step", "is": "a minimum", "energy_eV": 0.0, "lengths_Å": {"Al65–Cl68": 3.03, "Al59–Cl68": 2.68, "Ni54–Cl68": 2.37}, "bonded_neighbours_Å": {"Ni54": "Al46 2.36, Al44 2.38, Al57 2.45, Al62 2.47, Al60 2.50, Al59 2.50, Cl68 2.37, Ni39 2.68, Ni38 2.75", "Al59": "Ni53 2.46, Ni51 2.49, Ni56 2.50, Ni40 2.50, Ni54 2.50, Ni38 2.51, Cl70 2.55, Cl68 2.68, Al57 2.80, Al61 2.88, Al43 2.90, Al46 2.98", "Al65": "Cl66 2.10, Cl67 2.19, Ni51 2.27, Al57 2.95, Al64 3.01", "Cl68": "Ni54 2.37, Al57 2.54, Al59 2.68"}, "bader_charges_e": {"Ni54": -1.58, "Al59": 1.95, "Al65": 2.18, "Cl68": -0.74}, "work_function_eV": 5.24, "d_band_centres_from_the_fermi_level_eV": {"Ni54": -2.02}, "dipole_e_Å": -0.11}, {"state": "the path's start", "is": "a minimum", "energy_eV": 0.0, "lengths_Å": {"Al65–Cl68": 3.03, "Al59–Cl68": 2.65, "Ni54–Cl68": 2.37}}, {"state": "the path's end", "is": "a minimum", "energy_eV": -0.12, "lengths_Å": {"Al65–Cl68": 2.28, "Al59–Cl68": 3.27, "Ni54–Cl68": 3.25}, "bonded_neighbours_Å": {"Ni54": "Al46 2.31, Al44 2.36, Al57 2.43, Al62 2.45, Al59 2.48, Al60 2.51, Ni39 2.69, Ni38 2.72, Ni56 2.73", "Al59": "Ni56 2.46, Ni53 2.47, Ni40 2.47, Ni54 2.48, Ni51 2.49, Ni38 2.51, Cl70 2.56, Al57 2.76, Al61 2.87, Al43 2.88, Al46 2.96", "Al65": "Cl66 2.11, Cl67 2.25, Cl68 2.28, Ni51 2.36, Al57 2.84, Al64 3.12", "Cl68": "Al65 2.28, Al57 2.54"}, "bader_charges_e": {"Ni54": -1.87, "Al59": 1.84, "Al65": 2.29, "Cl68": -0.83}, "work_function_eV": 5.36, "dipole_e_Å": -0.17}, {"state": "the surface after the step", "is": "a minimum", "bonded_neighbours_Å": {"Ni54": "Al46 2.35, Al44 2.35, Al59 2.44, Al57 2.48, Al60 2.48, Al62 2.50, Ni39 2.71, Ni38 2.77", "Al59": "Ni54 2.44, Ni56 2.47, Ni51 2.48, Ni53 2.52, Ni40 2.52, Ni38 2.56, Cl70 2.51, Al57 2.75, Al61 2.92, Al46 2.94, Al43 2.94"}, "bader_charges_e": {"Ni54": -1.86, "Al59": 1.78}, "work_function_eV": 4.87, "dipole_e_Å": 0.08}, {"state": "the leaving gas", "is": "a molecule of AlCl₃", "lengths_Å": {"Al65–Cl68": 2.07}, "bonded_neighbours_Å": {"Al65": "Cl68 2.07, Cl67 2.07, Cl66 2.07", "Cl68": "Al65 2.07"}, "bader_charges_e": {"Al65": 2.44, "Cl68": -0.81}, "homo_lumo_gap_eV": {"r²SCAN+rVV10": 6.52}}]}, "structures": {"about": "Positions in Å of the reacting groups and the atoms that hold them, with the vacuum along +z. The minima and saddles are r²SCAN+rVV10's. The slab is periodic in its plane, so two bonded atoms may be printed a cell apart.", "the path's start": "Ni49 2.91 4.08 12.00; Ni51 5.65 4.00 11.93; Ni54 5.74 8.08 11.89; Al57 4.32 6.09 12.05; Al59 7.12 6.00 12.14; Al64 4.30 1.99 12.10; Al65 5.04 4.10 14.11; Cl66 6.08 3.61 15.86; Cl67 2.95 4.52 14.62; Cl68 5.60 7.08 14.03", "the path's end": "Ni49 2.91 4.10 12.05; Ni51 5.64 4.02 11.94; Ni54 5.78 8.09 11.82; Al57 4.36 6.14 12.15; Al59 7.12 6.03 12.09; Al64 4.31 2.00 12.15; Al65 4.98 4.27 14.19; Cl66 5.90 3.24 15.78; Cl67 2.75 4.20 14.45; Cl68 5.05 6.51 14.57"}, "notes_on_the_results": {"doubts": ["Another form of this site took a further ligand with no barrier as DFT relaxed it, and ended 0.45 eV below the one that is used."]}, "run_times": ["search for an adatom's site with the learned potential PET-MAD and D3(BJ), 2 runs (73 atoms): 413 to 785 s each on 16 vCPUs (AMD EPYC, Intel Xeon).", "r²SCAN+rVV10 relaxation, with the learned potential PET-MAD choosing the steps, 13 runs (69 to 73 atoms): 80 to 312 s each on 16 vCPUs (AMD EPYC, Intel Xeon).", "r²SCAN+rVV10 single point, with a search for lower electronic states, 15 runs (69 to 73 atoms): 293 to 1,942 s each on 16 vCPUs (AMD EPYC, Intel Xeon, Intel Xeon 6975P-C, Intel Xeon Platinum 8488C).", "r²SCAN+rVV10 relaxations of a molecule in the DFT code, from several shapes and spins (4 atoms): 47 s on 8 vCPUs (AMD EPYC).", "starts for a second search with the learned potential PET-MAD and D3(BJ), 2 runs (73 atoms): 155 to 167 s each on 8 vCPUs (AMD EPYC).", "searches for saddles and their ends with a learned potential, and not DFT, 2 runs (73 atoms): 9 to 20 s each on one shared H100.", "single points on a second search's paths with the learned potential PET-MAD and D3(BJ), 2 runs (73 atoms): 51 to 90 s each on 4 vCPUs (AMD EPYC, Intel Xeon).", "search for the step's paths with the learned potential PET-MAD and D3(BJ), 2 runs (73 atoms): 298 to 509 s each on 16 vCPUs (AMD EPYC, Intel Xeon).", "r²SCAN+rVV10 search for saddles and their ends in the DFT code, with the learned potential PET-MAD choosing the steps (73 atoms): 1,775 s on 16 vCPUs (AMD EPYC).", "relaxations with the learned potential PET-MAD and D3(BJ) (69 atoms): 445 s on 8 vCPUs (AMD EPYC).", "r²SCAN+rVV10 relaxation of a molecule in the DFT code, with the learned potential PET-MAD choosing the steps, 2 runs (4 atoms): 24 to 30 s each on 8 vCPUs (AMD EPYC, Intel Xeon).", "r²SCAN+rVV10 single point of a molecule in the DFT code, with a search for lower electronic states, 2 runs (4 atoms): 27 to 28 s each on 8 vCPUs (AMD EPYC, Intel Xeon).", "rev-vdW-DF2 single point of a molecule in the DFT code, with a search for lower electronic states (4 atoms): 23 s on 8 vCPUs (Intel Xeon).", "RPBE single point of a molecule in the DFT code, with a search for lower electronic states (4 atoms): 9 s on 8 vCPUs (AMD EPYC).", "rev-vdW-DF2 single point, with a search for lower electronic states, 2 runs (73 atoms): 217 to 230 s each on 16 vCPUs (AMD EPYC, Intel Xeon).", "RPBE single point, with a search for lower electronic states, 2 runs (73 atoms): 175 to 306 s each on 16 vCPUs (Intel Xeon).", "rev-vdW-DF2 single points on 2 structures in the DFT code, with a search for lower electronic states (73 atoms): 392 s on 16 vCPUs (Intel Xeon 6975P-C).", "RPBE single points on 2 structures in the DFT code, with a search for lower electronic states (73 atoms): 412 s on 16 vCPUs (AMD EPYC).", "r²SCAN+rVV10 force constants by finite differences in the DFT code, 3 runs (69 to 73 atoms): 434 to 1,321 s each on 16 vCPUs (AMD EPYC, Intel Xeon).", "r²SCAN+rVV10 force constants by finite differences in the DFT code (4 atoms): 87 s on 8 vCPUs (Intel Xeon)."]}